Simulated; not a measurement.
{"formula": "La2O3", "space_group": "P-3m1", "property": "a dopant's or impurity's charge states, levels and formation energy", "of": {"defect": "interstitial Ni"}, "series": ["Guests between the atoms in La2O3 (P-3m1)", "Ni between the atoms in different crystals"], "results": {"r²SCAN": {"method": {"name": "r²SCAN supercell at one k-point, searched from several starting structures in PBEsol, corrected for its size, and set against HSE06's band edges, with the energies of the states that are stable or nearly so from a larger supercell of 120 atoms", "program": "VASP 6.6.1 for the supercells and the alignment of the band edges, and our DFT code for the host's permittivities, gap in HSE06 and competing phases, with our own scripts for the search, the relaxations and the size correction", "known_error": "As it's run here, against 10 measured levels of interstitials (all in Si or Ge), this method was 0.08 eV off on average, or 7% of the gap (18% at worst), where guessing mid-gap is 27% off. Any that it didn't find in the gap (2) count as at its edge. That passed our mark. The tests of the method as it's run here weren't blind: the calculation, and our rules for which values count, were refined after results on those cases had been seen, though nothing was fitted to them. Formation energies were checked only for 8 interstitial 3d metals in Si, and were 0.43 eV (16%) from measured ones on average, and mostly too low.", "formation_energies": "They are VASP's, all lowered by 0.03 eV, which is our DFT code's difference from it on single points at a charge of +1, each with its own elements. That is because VASP's PAW files here are lighter. At a charge of +4 the shifted energy still lies about 0.18 eV above our DFT code's."}, "values": {"host_band_gap_in_HSE06_eV": 5.28, "stable_charges": [4, 3, 2, 1, 0, -2], "further_charges_may_be_stable": true, "transition_levels": [{"charges": "+4/+3", "above_valence_band_eV": 0.68, "below_conduction_band_eV": 4.6}, {"charges": "+3/+2", "above_valence_band_eV": 0.83, "below_conduction_band_eV": 4.45}, {"charges": "+2/+1", "above_valence_band_eV": 2.51, "below_conduction_band_eV": 2.77}, {"charges": "+1/0", "above_valence_band_eV": 2.84, "below_conduction_band_eV": 2.44}, {"charges": "0/-2", "above_valence_band_eV": 4.7, "below_conduction_band_eV": 0.58}], "formation_energy_with_fermi_level_at_valence_band_top_eV": {"+4": -3.83, "+3": -3.15, "+2": -2.31, "+1": 0.2, "0": 3.04, "-1": 7.85, "-2": 12.44}, "formation_energy_with_fermi_level_in_mid_gap_eV": 2.84, "growth_for_these_energies": {"favours_the_defect": "most", "chemical_potentials_from_elements_at_0_K_eV": {"Ni": 0.0}, "in_equilibrium_with": ["elemental Ni"]}, "unpaired_electrons": {"+4": 0, "+3": 1, "+2": 2, "+1": 1, "0": 0, "-2": 0}, "capture_of_a_carrier": {"charge_before": 2, "captures": "electron", "zero_phonon_line_eV": 2.77, "relaxation_energy_eV": 1.33, "mean_phonon_energy_meV": 44, "huang_rhys_factor": null, "classical_barrier_to_nonradiative_capture_eV": 0.39, "emission_peak_if_radiative_eV": 1.44, "emission_width_at_300_K_eV": 0.68}}, "bader_charges": {"method": "Bader's partition of r²SCAN's density in our DFT code, on VASP's structures and spins, in units of e. They are usually much smaller than formal charges.", "by_the_cell's_charge": {"+4": {"guest": 1.36, "nearest_neighbours": [{"element": "O", "count": 6, "mean_charge": -1.17, "in_the_perfect_crystal": -1.37}]}, "+3": {"guest": 1.16, "nearest_neighbours": [{"element": "O", "count": 4, "mean_charge": -1.19, "in_the_perfect_crystal": -1.39}]}, "+2": {"guest": 1.08, "nearest_neighbours": [{"element": "O", "count": 6, "mean_charge": -1.32, "in_the_perfect_crystal": -1.37}]}, "+1": {"guest": 0.65, "nearest_neighbours": [{"element": "O", "count": 3, "mean_charge": -1.32, "in_the_perfect_crystal": -1.37}]}, "0": {"guest": 0.14, "nearest_neighbours": [{"element": "O", "count": 2, "mean_charge": -1.31, "in_the_perfect_crystal": -1.4}]}, "−2": {"guest": -0.46, "nearest_neighbours": [{"element": "La", "count": 3, "mean_charge": 1.92, "in_the_perfect_crystal": 2.09}, {"element": "O", "count": 3, "mean_charge": -1.36, "in_the_perfect_crystal": -1.37}]}}}, "second_code": {"method": "Our DFT code repeated the stable states in r²SCAN as single points on VASP's structures and spins, with its own PAW files and its own energies of the elements. It then searched each for a lower electronic state, with the spin free and the atoms held. The structures, the band edges, any change in a larger supercell and any hydrogen-like estimate are taken from the first calculation, so those aren't checked.", "levels_above_valence_band": {"(+4/+3)": {"VASP_eV": 0.68, "dft_eV": 0.74, "difference_as_percent_of_the_gap": 1.2}, "(+3/+2)": {"VASP_eV": 0.83, "dft_eV": 0.89, "difference_as_percent_of_the_gap": 1.1}, "(+2/+1)": {"VASP_eV": 2.51, "dft_eV": 2.57, "difference_as_percent_of_the_gap": 1.1}, "(+1/0)": {"VASP_eV": 2.84, "dft_eV": 2.89, "difference_as_percent_of_the_gap": 0.9}, "(0/−2)": {"VASP_eV": 4.7, "dft_eV": 4.7, "difference_as_percent_of_the_gap": -0.1}}, "formation_energy_from_the_elements_in_mid_gap": {"VASP_eV": 2.88, "dft_eV": 2.85, "difference_as_percent": -1.2}, "search_by_charge": {"+4": "It found no state more than 0.05 eV lower.", "+3": "It found no state more than 0.05 eV lower.", "+2": "It found no state more than 0.05 eV lower.", "+1": "It found no state more than 0.05 eV lower.", "0": "It found no state more than 0.05 eV lower.", "−2": "It found no state more than 0.05 eV lower."}}, "g0w0": {"method": "Our DFT code ran G₀W₀ from r²SCAN, without spin–orbit coupling, on the host's own cell, with a k-mesh of 5×5×4, and on the defect's closed shells, with the supercell's 60 sites and one k-point. A closed shell's quasiparticle gives the level with the atoms held, and our own code corrects that for the cell's size, taking its charge as a point. VASP's energy of the relaxation that follows is added where an electron leaves, and subtracted where one arrives. A level that takes several electrons at once is the mean of its steps. These levels weren't converged in the cell's size or checked against measurements, and a d or f level can depend strongly on the functional from which G₀W₀ starts.", "host's_gap_eV": 5.56, "levels": {"(+4/+3)": {"r²SCAN's_level_as_percent_of_HSE06's_gap": 13, "G₀W₀'s_level_above_its_valence_band_eV": 0.75, "as_percent_of_its_gap": 14, "steps": [{"from_charge": 4, "to_charge": 3, "G₀W₀'s_level_with_the_atoms_held_eV": 1.8, "r²SCAN's_relaxation_energy_eV": 1.31, "change_in_a_larger_supercell_eV": 0.26}]}, "(+1/0)": {"r²SCAN's_level_as_percent_of_HSE06's_gap": 54, "G₀W₀'s_level_above_its_valence_band_eV": 3.09, "as_percent_of_its_gap": 56, "steps": [{"from_charge": 0, "to_charge": 1, "G₀W₀'s_level_with_the_atoms_held_eV": 1.76, "r²SCAN's_relaxation_energy_eV": 1.42, "change_in_a_larger_supercell_eV": -0.09}]}, "(0/−2)": {"r²SCAN's_level_as_percent_of_HSE06's_gap": 89, "G₀W₀'s_level_above_its_valence_band_eV": 4.98, "as_percent_of_its_gap": 90, "steps": [{"from_charge": 0, "to_charge": -1, "G₀W₀'s_level_with_the_atoms_held_eV": 5.61, "r²SCAN's_relaxation_energy_eV": 0.45, "change_in_a_larger_supercell_eV": 0.02}, {"from_charge": -2, "to_charge": -1, "G₀W₀'s_level_with_the_atoms_held_eV": 3.46, "r²SCAN's_relaxation_energy_eV": 1.27, "change_in_a_larger_supercell_eV": 0.04}]}}}}, "HSE06": {"method": {"name": "HSE06 supercell at one k-point, with the atoms relaxed from where r²SCAN left them after a search in PBEsol, and also from where the other hybrid did, and corrected for its size, with r²SCAN's changes of energy in a larger supercell of 120 atoms", "program": "Our DFT code, after the semilocal runs in VASP 6.6.1, with our own scripts for the search, the relaxations and the size correction", "known_error": "As it's run here, against 9 measured levels of interstitials (all in Si or Ge), this method was 0.13 eV off on average, or 12% of the gap (28% at worst), where guessing mid-gap is 26% off. Any that it didn't find in the gap (2) count as at its edge. That missed our pass mark, since it lacked over a fifth of the levels. It gave no value for 1 more. The tests of the method as it's run here weren't blind: the calculation, and our rules for which values count, were refined after results on those cases had been seen, though nothing was fitted to them."}, "values": {"host_band_gap_eV": 5.23, "stable_charges": [4, 3, 2, 1, 0, -2], "further_charges_may_be_stable": true, "transition_levels": [{"charges": "+4/+3", "above_valence_band_eV": 0.19, "below_conduction_band_eV": 5.04}, {"charges": "+3/+2", "above_valence_band_eV": 0.47, "below_conduction_band_eV": 4.76}, {"charges": "+2/+1", "above_valence_band_eV": 2.56, "below_conduction_band_eV": 2.68}, {"charges": "+1/0", "above_valence_band_eV": 3.17, "below_conduction_band_eV": 2.06}, {"charges": "0/-2", "above_valence_band_eV": 4.89, "below_conduction_band_eV": 0.35}], "capture_of_a_carrier": {"charge_before": 2, "captures": "electron", "zero_phonon_line_eV": 2.68, "relaxation_energy_eV": 1.31, "mean_phonon_energy_meV": 50, "huang_rhys_factor": null, "classical_barrier_to_nonradiative_capture_eV": 0.36, "emission_peak_if_radiative_eV": 1.37, "emission_width_at_300_K_eV": 0.7}}}, "DD-RSH-CAM": {"method": {"name": "DD-RSH-CAM supercell at one k-point, with the atoms relaxed from where r²SCAN left them after a search in PBEsol, and also from where the other hybrid did, and corrected for its size, with r²SCAN's changes of energy in a larger supercell of 120 atoms", "program": "Our DFT code, after the semilocal runs in VASP 6.6.1, with our own scripts for the search, the relaxations and the size correction", "known_error": "As it's run here, against 9 measured levels of interstitials (all in Si or Ge), this method was 0.23 eV off on average, or 20% of the gap (54% at worst), and mostly too high, where guessing mid-gap is 26% off. Any that it didn't find in the gap (2) count as at its edge. That missed our pass mark, since it lacked over a fifth of the levels. It gave no value for 1 more. The tests of the method as it's run here weren't blind: the calculation, and our rules for which values count, were refined after results on those cases had been seen, though nothing was fitted to them."}, "values": {"host_band_gap_eV": 6.23, "stable_charges": [4, 2, 1, 0, -1, -2], "further_charges_may_be_stable": true, "transition_levels": [{"charges": "+4/+2", "above_valence_band_eV": 1.03, "below_conduction_band_eV": 5.2}, {"charges": "+2/+1", "above_valence_band_eV": 4.3, "below_conduction_band_eV": 1.93}, {"charges": "+1/0", "above_valence_band_eV": 4.94, "below_conduction_band_eV": 1.29}, {"charges": "0/-1", "above_valence_band_eV": 5.57, "below_conduction_band_eV": 0.67}, {"charges": "-1/-2", "above_valence_band_eV": 6.11, "below_conduction_band_eV": 0.12}], "capture_of_a_carrier": {"charge_before": 1, "captures": "hole", "zero_phonon_line_eV": 4.3, "relaxation_energy_eV": 1.83, "mean_phonon_energy_meV": 41, "huang_rhys_factor": null, "classical_barrier_to_nonradiative_capture_eV": 0.84, "emission_peak_if_radiative_eV": 2.47, "emission_width_at_300_K_eV": 0.79}}}}, "agreement": "The functionals r²SCAN, HSE06 and DD-RSH-CAM agree that this defect can turn positive (a donor level) or negative (an acceptor level), but not on its charges: in r²SCAN and HSE06 it is stable at a charge of +4, +3, +2, +1, 0 and −2; in DD-RSH-CAM at +4, +2, +1, 0, −1 and −2. A level counts here however deep it is, and needn't dope the crystal. Further charges may be stable in each. Of the levels that can be compared, (+1/0) differs most: r²SCAN, HSE06 and DD-RSH-CAM put it 54%, 61% and 79% of the way up their gaps, and differ by 25% of the gap. These results aren't independent: the hybrids start from r²SCAN's structures and spins, or from each other's, and try no other charge, and r²SCAN takes HSE06's band edges.", "formation_energy_from_the_elements_in_mid_gap": {"about": "The guest comes from its element at 0 K, and any atom that it replaces returns to its own, so no compound limits their chemical potentials. The Fermi level is in the middle of HSE06's gap, and each method has its own lowest charge there. The elements have r²SCAN's structures and magnetic orders in each method, but for weak moments and moves worth under 0.05 eV, and any change that r²SCAN found in a larger supercell is added in each. Unless it's noted otherwise, the r²SCAN and rev-vdW-DF2 values are VASP's, shifted by our DFT code's difference from it on single points in r²SCAN. The HSE06 value comes from the same code and supercells as its levels, with no dispersion forces. The rev-vdW-DF2 value comes from single points in VASP on r²SCAN's structures and spins, at each charge within 0.5 eV of the lowest in r²SCAN. HSE06's and rev-vdW-DF2's formation energies haven't been checked against measurements. The charge in mid-gap is +1 in r²SCAN, +1 in HSE06, 0 in rev-vdW-DF2. HSE06's value rests on elemental Ni, and a hybrid is poorly suited to a magnetic metal.", "r²SCAN": {"program": "VASP, shifted towards our DFT code", "charge": 1, "energy_eV": 2.85}, "HSE06": {"program": "our DFT code", "charge": 1, "energy_eV": 2.25, "by_charge_with_fermi_level_at_valence_band_top_eV": {"+4": -3.58, "+3": -3.39, "+2": -2.92, "+1": -0.37, "0": 2.8, "−2": 12.58}}, "rev-vdW-DF2": {"program": "VASP, shifted towards our DFT code", "charge": 0, "energy_eV": 2.88}, "agreement": {"on_the_sign": "they agree", "spread_eV": 0.63, "spread_as_percent_of_the_mean_size": 24}}, "explaining_quantities": {"about": "These are for the first supercell, and the charges that came out stable, except those whose energy is only an estimate. Each functional relaxes from the last one's structure, and stops once it's predicted to gain under 8 meV more (16 in r²SCAN, after its first step), so distances may be a few hundredths of an Å off its own minimum, or still the last one's. One k-point can split bonds that should be equal, by as much as 6% for a soft centre in a narrow gap, and so a splitting of that size doesn't show a real distortion. A guest's move off its site may be false too. Orbitals are Kohn–Sham ones at the supercell's one k-point, which misses the band edges, and count from that functional's own valence-band top with no correction for the cell's charge, so they aren't transition levels. The nearest atoms needn't all be bonded.", "host_band_edges_on_r²SCAN's_structure_with_the_mean_potentials_aligned": {"r²SCAN": {"valence_band_top_eV": 0.0, "conduction_band_bottom_eV": 4.24}, "HSE06": {"valence_band_top_eV": -0.69, "conduction_band_bottom_eV": 4.59}}, "host_static_permittivity_in_r²SCAN_principal_values": [26.0, 26.0, 26.7], "r²SCAN": {"moments_and_shares": "within VASP's atomic spheres", "by_charge": {"+4": {"nearest_atoms_Å": {"O": [1.99, 1.99, 1.99, 1.99, 1.99, 1.99]}, "largest_move_of_a_host_atom_Å": 0.5, "the_cell's_moment_μB": 0, "highest_filled_orbital": {"eV": -0.05, "percent_on_the_guest": 0}, "lowest_empty_orbital": {"eV": 0.99, "percent_on_the_guest": 52}}, "+3": {"nearest_atoms_Å": {"O": [1.78, 1.79, 1.87, 1.96]}, "largest_move_of_a_host_atom_Å": 0.93, "the_cell's_moment_μB": 1, "moment_on_the_guest_μB": 0.65, "highest_filled_orbital": {"eV": -0.07, "percent_on_the_guest": 13}, "lowest_empty_orbital": {"eV": 0.68, "percent_on_the_guest": 63}}, "+2": {"nearest_atoms_Å": {"O": [2.2, 2.21, 2.21, 2.21, 2.21, 2.21]}, "largest_move_of_a_host_atom_Å": 0.26, "the_cell's_moment_μB": 2, "moment_on_the_guest_μB": 1.51, "highest_filled_orbital": {"eV": 0.0, "percent_on_the_guest": 10}, "lowest_empty_orbital": {"eV": 2.33, "percent_on_the_guest": 78}}, "+1": {"nearest_atoms_Å": {"O": [1.91, 1.92, 1.94], "La": [2.49]}, "largest_move_of_a_host_atom_Å": 0.66, "the_cell's_moment_μB": 1, "moment_on_the_guest_μB": 0.83, "highest_filled_orbital": {"eV": 1.32, "percent_on_the_guest": 81}, "lowest_empty_orbital": {"eV": 3.06, "percent_on_the_guest": 75}}, "0": {"nearest_atoms_Å": {"O": [1.78, 1.89], "La": [2.47, 2.48]}, "largest_move_of_a_host_atom_Å": 0.67, "the_cell's_moment_μB": 0, "highest_filled_orbital": {"eV": 1.65, "percent_on_the_guest": 80}, "lowest_empty_orbital": {"eV": 4.25, "percent_on_the_guest": 6}}, "-2": {"nearest_atoms_Å": {"O": [2.2, 2.36, 2.58], "La": [2.54, 2.58, 2.66]}, "largest_move_of_a_host_atom_Å": 0.24, "the_cell's_moment_μB": 0, "highest_filled_orbital": {"eV": 2.84, "percent_on_the_guest": 39}, "lowest_empty_orbital": {"eV": 4.42, "percent_on_the_guest": 1}}}}, "HSE06": {"moments_and_shares": "Hirshfeld's and Voronoi's, in our DFT code", "by_charge": {"+4": {"nearest_atoms_Å": {"O": [1.95, 1.95, 1.95, 1.95, 1.95, 1.95]}, "largest_move_of_a_host_atom_Å": 0.55, "the_cell's_moment_μB": 0, "highest_filled_orbital": {"eV": -0.03, "percent_on_the_guest": 0}, "lowest_empty_orbital": {"eV": 2.41, "percent_on_the_guest": 47}}, "+3": {"nearest_atoms_Å": {"O": [1.77, 1.78, 1.85, 1.94]}, "largest_move_of_a_host_atom_Å": 0.95, "the_cell's_moment_μB": 1, "moment_on_the_guest_μB": 0.8, "highest_filled_orbital": {"eV": -0.11, "percent_on_the_guest": 1}, "lowest_empty_orbital": {"eV": 2.35, "percent_on_the_guest": 65}}, "+2": {"nearest_atoms_Å": {"O": [2.2, 2.2, 2.2, 2.2, 2.21, 2.21]}, "largest_move_of_a_host_atom_Å": 0.26, "the_cell's_moment_μB": 2, "moment_on_the_guest_μB": 1.62, "highest_filled_orbital": {"eV": -0.03, "percent_on_the_guest": 0}, "lowest_empty_orbital": {"eV": 4.16, "percent_on_the_guest": 78}}, "+1": {"nearest_atoms_Å": {"O": [1.92, 1.93, 1.95], "La": [2.51]}, "largest_move_of_a_host_atom_Å": 0.67, "the_cell's_moment_μB": 1, "moment_on_the_guest_μB": 0.89, "highest_filled_orbital": {"eV": 0.92, "percent_on_the_guest": 68}, "lowest_empty_orbital": {"eV": 4.94, "percent_on_the_guest": 43}}, "0": {"nearest_atoms_Å": {"O": [1.77, 1.89], "La": [2.48, 2.48]}, "largest_move_of_a_host_atom_Å": 0.67, "the_cell's_moment_μB": 0, "highest_filled_orbital": {"eV": 1.35, "percent_on_the_guest": 67}, "lowest_empty_orbital": {"eV": 5.3, "percent_on_the_guest": 7}}, "-2": {"nearest_atoms_Å": {"O": [2.19, 2.35, 2.58], "La": [2.53, 2.57, 2.65]}, "largest_move_of_a_host_atom_Å": 0.24, "the_cell's_moment_μB": 0, "highest_filled_orbital": {"eV": 3.41, "percent_on_the_guest": 37}, "lowest_empty_orbital": {"eV": 5.47, "percent_on_the_guest": 0}}}}, "DD-RSH-CAM": {"moments_and_shares": "Hirshfeld's and Voronoi's, in our DFT code", "by_charge": {"+4": {"nearest_atoms_Å": {"O": [2.05, 2.05, 2.11, 2.15, 2.18, 2.18]}, "largest_move_of_a_host_atom_Å": 0.44, "the_cell's_moment_μB": 0, "moment_on_the_guest_μB": 1.8, "highest_filled_orbital": {"eV": -0.1, "percent_on_the_guest": 0}, "lowest_empty_orbital": {"eV": 3.32, "percent_on_the_guest": 1}}, "+2": {"nearest_atoms_Å": {"O": [2.2, 2.2, 2.2, 2.2, 2.2, 2.2]}, "largest_move_of_a_host_atom_Å": 0.27, "the_cell's_moment_μB": 2, "moment_on_the_guest_μB": 1.79, "highest_filled_orbital": {"eV": -0.04, "percent_on_the_guest": 0}, "lowest_empty_orbital": {"eV": 6.26, "percent_on_the_guest": 0}}, "+1": {"nearest_atoms_Å": {"O": [1.96, 1.97, 2.0], "La": [2.55]}, "largest_move_of_a_host_atom_Å": 0.65, "the_cell's_moment_μB": 1, "moment_on_the_guest_μB": 0.98, "highest_filled_orbital": {"eV": 0.77, "percent_on_the_guest": 76}, "lowest_empty_orbital": {"eV": 6.27, "percent_on_the_guest": 10}}, "0": {"nearest_atoms_Å": {"O": [1.75, 1.87], "La": [2.51, 2.51]}, "largest_move_of_a_host_atom_Å": 0.68, "the_cell's_moment_μB": 0, "highest_filled_orbital": {"eV": 2.11, "percent_on_the_guest": 68}, "lowest_empty_orbital": {"eV": 6.34, "percent_on_the_guest": 4}}, "-1": {"nearest_atoms_Å": {"O": [1.82, 1.91], "La": [2.46, 2.46]}, "largest_move_of_a_host_atom_Å": 0.66, "the_cell's_moment_μB": 1, "moment_on_the_guest_μB": -0.34, "highest_filled_orbital": {"eV": 4.57, "percent_on_the_guest": 20}, "lowest_empty_orbital": {"eV": 6.31, "percent_on_the_guest": 7}}, "-2": {"nearest_atoms_Å": {"O": [2.2, 2.36, 2.58], "La": [2.53, 2.56, 2.64]}, "largest_move_of_a_host_atom_Å": 0.24, "the_cell's_moment_μB": 0, "highest_filled_orbital": {"eV": 3.94, "percent_on_the_guest": 36}, "lowest_empty_orbital": {"eV": 6.52, "percent_on_the_guest": 0}}}}}, "structure": {"host": {"relaxed_in": "r²SCAN", "relaxed_by": "our DFT code", "cell": {"a": 3.935, "c": 6.127}, "sites": [["La", "2d", "1/3", "2/3", 0.2462], ["O", "1a", 0, 0, 0], ["O", "2d", "1/3", "2/3", 0.6461]], "starting_structure": "a calculated one from the Materials Project"}, "defect_in_r²SCAN": {"supercell_vectors_Å": [[7.871, 0.0, -6.127], [-3.935, 6.816, -6.127], [3.935, 6.816, 6.127]], "the_16_nearest_atoms_from_the_guest_by_charge_Å": {"+4": [["O", 1.54, -0.88, 0.89], ["O", -1.53, -0.89, 0.89], ["O", 1.54, 0.89, -0.89], ["O", 0.0, 1.78, 0.89], ["O", 0.01, -1.78, -0.89], ["O", -1.55, 0.89, -0.89], ["La", 0.0, 2.39, -1.89], ["La", -2.07, -1.2, -1.89], ["La", -2.07, 1.19, 1.89], ["La", 2.07, -1.19, -1.89], ["La", 2.07, 1.2, 1.9], ["La", 0.0, -2.39, 1.89], ["O", 0.0, 0.0, -3.42], ["O", 0.0, 0.0, 3.42], ["O", 3.86, -2.21, -0.87], ["O", -0.01, 4.45, -0.87]], "+3": [["O", -1.75, 0.27, -0.16], ["O", 1.75, 0.31, -0.21], ["O", 0.01, 1.14, 1.48], ["O", -0.02, -0.71, -1.83], ["La", 0.05, 1.89, -1.68], ["La", 1.98, -2.11, -1.01], ["La", -2.05, -2.11, -0.92], ["O", 1.97, -1.96, 1.4], ["La", -2.02, 0.24, 2.38], ["La", 2.03, 0.23, 2.38], ["O", -0.02, -3.19, -0.3], ["O", -1.99, -2.01, 1.56], ["O", 0.07, 3.68, -0.3], ["La", 0.01, -3.13, 2.17], ["O", 0.05, -0.93, 3.76], ["O", -2.04, 2.65, -2.4]], "+2": [["O", 0.0, -2.01, -0.9], ["O", 0.0, 2.01, 0.9], ["O", 1.75, -1.0, 0.9], ["O", -1.75, 1.0, -0.9], ["O", -1.75, -1.01, 0.9], ["O", 1.75, 1.01, -0.9], ["La", 0.0, 2.39, -1.74], ["La", 0.0, -2.39, 1.74], ["La", 2.07, -1.19, -1.74], ["La", -2.07, -1.19, -1.74], ["La", 2.07, 1.19, 1.74], ["La", -2.07, 1.19, 1.74], ["O", 0.0, -0.01, 3.3], ["O", 0.0, 0.01, -3.3], ["O", -3.92, 2.24, 0.87], ["O", 0.02, -4.52, 0.88]], "+1": [["O", 1.08, 1.48, -0.55], ["O", -0.71, -1.7, -0.55], ["O", 1.02, -0.59, 1.54], ["La", 1.34, -0.78, -1.94], ["La", -0.91, -1.9, 1.96], ["La", 1.19, 1.75, 1.96], ["O", -0.87, 0.46, -2.85], ["O", -2.78, -0.7, 1.12], ["O", -0.81, 2.8, 1.2], ["La", -2.78, -0.68, -1.34], ["La", -0.83, 2.77, -1.31], ["O", -2.77, 1.58, -0.65], ["O", 3.01, -1.76, -0.68], ["O", -1.03, 0.54, 3.44], ["La", -2.77, 1.58, 1.79], ["La", 3.03, -1.79, 1.76]], "0": [["O", 0.0, -1.44, 1.05], ["O", 0.0, 1.34, -1.33], ["La", 2.3, 0.31, -0.85], ["La", -2.31, 0.3, -0.86], ["La", 0.03, 1.47, 2.32], ["O", 1.99, -1.96, -1.43], ["O", -2.02, -1.98, -1.44], ["La", 0.0, -3.12, -0.79], ["O", 2.1, 2.62, 0.75], ["O", -2.11, 2.62, 0.76], ["O", -1.92, 0.29, 2.9], ["O", 1.96, 0.27, 2.93], ["La", -1.97, -2.02, 2.31], ["La", 1.93, -2.05, 2.34], ["La", -0.02, 3.66, -0.71], ["O", 2.05, 0.32, -3.24]], "-2": [["O", -1.79, 0.87, -0.94], ["O", 0.23, 2.12, 1.0], ["La", -1.76, 0.84, 1.64], ["La", 0.29, 2.05, -1.54], ["O", -1.79, -1.54, 1.05], ["La", -1.64, -1.48, -1.48], ["O", 2.39, 1.0, -0.96], ["La", 2.18, 0.85, 1.51], ["La", 0.36, -2.44, 1.48], ["La", 2.17, -1.31, -1.4], ["O", 0.36, -2.75, -0.98], ["O", 2.48, -1.46, 1.05], ["O", 0.33, -0.3, -3.12], ["O", 0.33, -0.29, 3.19], ["O", -3.67, 2.02, 0.92], ["O", 0.31, 4.31, -0.84]]}}}, "notes": {"on all the methods": ["Charges from +4 to −2 were calculated, in a supercell of 60 atoms whose images lie 10.0 Å apart. There, at one mean-value k-point, away from Γ, VASP relaxed 142 defect structures with PBEsol, and then, with r²SCAN, the best at each charge that the defect held. A relaxation stops, often at its first step in the second functional, once it is predicted to gain under 4 meV more in the first or 8 meV in the second (16 after its first step), and that gain is counted. One that runs out of steps may have up to 50 meV left. The size correction (after Kumagai and Oba) uses a static permittivity of 26 to 27 by axis. Of the structures in PBEsol, 84 began from random places, at charges of +4, +3, +2, +1, 0, −1 and −2, and one of these came to no usable end. Where PBEsol left other forms near the best there, the lowest few were relaxed in r²SCAN too. Last, eleven in PBEsol began from the best structure of a nearby charge. That stage, with its finds carried to nearby charges, lowered the first supercell's own state by 0.40 eV at 0, 0.16 eV at −1 and 0.11 eV at −2. Since the first supercell's size can decide between close structures, one more of them, at a charge of −2, was relaxed in r²SCAN in a larger one too. No clearly lower state came of that.", "Only its likeliest places and some random ones were calculated, so a lower one may have been missed.", "A guest that takes a host atom's site, and leaves that atom between the others, can count as this defect too, but the search often misses such forms. The values aren't compared with those of the two as separate defects, which may cost less.", "Only the nearest neighbours are listed, so longer bonds may be left out.", "Every value leaves out spin–orbit coupling, which in r²SCAN hardly changes the host's gap.", "The host was relaxed with its symmetry kept. On a coarser k-mesh that both codes took, VASP's gap with the supercell's PAW files differs from our DFT code's in HSE06 by +0.012 eV (+0.2%), and in DD-RSH-CAM by +0.013 eV (+0.2%).", "DD-RSH-CAM's share of exact exchange comes from the electronic permittivity in r²SCAN, and wasn't made self-consistent. Fitted to the screening in the random-phase approximation on r²SCAN's bands, its inverse range is 1.44 Å⁻¹.", "The search can still miss a lower structure. In 91 settled defects of a random sample, twelve further random starting structures at each charge that they held lowered the least energy at some Fermi level by over 0.1 eV in 11, in r²SCAN's first supercell. The median of those falls was 0.4 eV (17% of the gap), and the largest 1.9 eV. Counting unstable charges too, 27 of 424 states fell by over 0.1 eV. This record's values include no such further random structures.", "At a charge of 0, −1 and −2, the stage with random starts replaced the search's earlier state, for a gain of under 0.5 eV. That earlier state may not have gone on to any larger supercell or hybrid, where it could be the lower. ", "To scale any error here, 0.1 eV is 1.9% of this crystal's gap in HSE06. The tests and other runs of ours that the methods' notes cite mostly used earlier builds of the programs."], "on r²SCAN": ["Aligned by the mean electrostatic potential, HSE06's valence-band top lies 0.69 eV below r²SCAN's, and its conduction-band bottom 0.35 eV above r²SCAN's, whose gap is 4.24 eV with the supercell's settings. Unless it is said below, a deep level stays put while those edges move, so its depth changes by that edge's shift.", "With r²SCAN, VASP also relaxed the states that are stable or nearly so in a larger supercell, of 120 atoms whose images lie 13.6 Å apart, and corrected them likewise. That changed their energies by −0.33 eV at +4, −0.07 eV at +3, −0.01 eV at +2, 0.00 eV at +1, −0.08 eV at 0, −0.06 eV at −1 and −0.03 eV at −2. The results include those changes, while the structures and the relaxation that follows a capture are the first cell's. Any other charge takes the change of the nearest one that was repeated. Counting from the valence-band top, the first cell alone gave (+4/+3) at 0.42 eV; (+3/+2) at 0.77 eV; (+2/+1) at 2.50 eV; (+1/0) at 2.92 eV; (0/−2) at 4.67 eV. A still larger cell might move (+4/+3) by up to as much again, either way.", "The level (0/−2) takes more than one electron at once (negative U), and there the charge −1 lies 0.11 eV higher.", "At a charge of +2, with two unpaired electrons and 74% of the atoms' spin on one Ni, it has 6 O at 2.21 Å. At a charge of +1, with one unpaired electron and 84% of the atoms' spin on one Ni, it has 3 O at 1.91 to 1.94 Å. At a charge of +3, with one unpaired electron and 64% of the atoms' spin on one Ni, it has 4 O at 1.78 to 1.96 Å, and one La atom has moved 0.9 Å away from it. At a charge of +4, it has 6 O at 1.99 Å. At a charge of 0, it has 2 O at 1.78 to 1.89 Å.", "At a charge of +2 the defect can capture an electron from the conduction-band bottom, which frees 2.77 eV. The atoms then move, by 11.6 amu^½ Å in mass-weighted distance, and give 1.33 eV to phonons, so the emission peaks at 1.44 eV. Of that relaxation, 0.38 eV is the correction for the cell's size, mostly for the ions' polarisation beyond it. The motion and its forces are only those within the cell. By the forces that set off that motion, the phonons' mean energy is 44 meV. That makes the band 0.57 eV wide at half its height in the cold, and 0.68 eV at 300 K. The two states' parabolas cross 0.39 eV up, which is the classical barrier to capture without light. Any error in HSE06's gap passes into these energies. Stiff modes rule the phonons' mean energy, and far softer ones the atoms' motion, so that Huang–Rhys factor can't be trusted. This isn't the light of a transition within Ni's own d or f shells, which wasn't calculated. In our tests of an earlier version of this method in GaN, emission peaks were 0.15 to 0.9 eV too low, or 4 to 26% of its gap.", "Where Ni has a partly filled d or f shell, its levels are less sure, since r²SCAN misplaces such a shell. Much of the conduction-band bottom lies on La, whose 4f levels r²SCAN misplaces, so the defect's levels are less sure than usual.", "With the Fermi level less than 1.16 eV above the valence-band top its energy is below zero, so it would form until it had pushed the Fermi level back.", "The size correction reaches 1.7 eV in the first supercell, so the energy at a charge of +4 is less sure. The level (+4/+3) lies inside r²SCAN's own valence band, and would leave the gap if it moved with that edge to HSE06's. By this method, the last hole at a charge of +4 is bound hardly more deeply, if at all, than one that traps itself in the perfect crystal, which gains 0.55 eV with its self-interaction avoided. So it may belong or pass to the host, and that charge may not be stable. The charge +3 is stable by only 0.08 eV, which is within this method's error, so it may not be stable at all. Its structure at a charge of −2 isn't described here, and may differ by bonds that are broken or made. HSE06 often makes so wide a gap too narrow, by a few tenths of an eV or, in the widest, by over 2 eV, so levels may lie further from one edge or both than is given, and one just inside the true gap may be missed. The edges' error also passes into the formation energies of charged states, and of those with a shallow or localised carrier.", "The chemical potentials rest on energies at 0 K in r²SCAN, by our DFT code, of the elements, the host and any competing phases, each relaxed within its symmetry and searched for lower magnetic states in small cells. Those phases were picked from lists of known and predicted crystals by earlier calculations and learned potentials' estimates, so one may have been missed. Unmeasured cells that seem to be only the host with a little of the guest weren't counted.", "No charge more positive than +4 was calculated, though it may reach one, so a level may be missing, and the formation energy too high."], "on HSE06": ["Our DFT code then relaxed the perfect cell and nine of the defect's structures in HSE06, on the same lattice. The perfect cell's atoms moved by up to 0.01 Å, which gained 0.02 eV, and the defect's structures were given the same moves beforehand. The valence-band top and the gap of 5.23 eV are HSE06's by our DFT code for the crystal's own cell, whose atoms were relaxed likewise, but on a k-mesh and with its symmetry kept. That narrowed the gap by 0.05 eV.", "At each structure's end our DFT code searched for a lower electronic state, with the net spin free. The atoms were held in that search, so it can miss a state that is lower only once they have moved. For the states that count it found none more than 0.03 eV lower.", "At a charge of +4 the defect was also relaxed from the structure and spin that it has in DD-RSH-CAM, which gave no clearly lower state that it holds tightly.", "With r²SCAN, VASP also relaxed the states that are stable or nearly so in a larger supercell, of 120 atoms whose images lie 13.6 Å apart, and corrected them likewise. That changed their energies by −0.33 eV at +4, −0.07 eV at +3, −0.01 eV at +2, 0.00 eV at +1, −0.08 eV at 0, −0.06 eV at −1 and −0.03 eV at −2. HSE06 wasn't run in that cell, and its energies at those charges are given the same changes. A still larger cell might move a level by up to as much again, either way. Any other charge takes the change of the nearest one that was repeated.", "As the Fermi level rises through the gap, the defect's charge goes from +4 to +3, then +2, then +1, then 0, then −2. (+4/+3) lies 0.19 eV above the valence-band top and 5.04 eV below the conduction-band bottom. (+3/+2) lies 0.47 eV above the valence-band top and 4.76 eV below the conduction-band bottom. (+2/+1) lies 2.56 eV above the valence-band top and 2.68 eV below the conduction-band bottom. (+1/0) lies 3.17 eV above the valence-band top and 2.06 eV below the conduction-band bottom. (0/−2) lies 4.89 eV above the valence-band top and 0.35 eV below the conduction-band bottom. It takes more than one electron at once, but there the charge −1 lies 0.05 eV higher, so near that a negative U isn't shown.", "Counting from the valence-band top, the study from r²SCAN's energies, in HSE06's gap of 5.28 eV on r²SCAN's structure, has (+4/+3) at 0.68 eV; (+3/+2) at 0.83 eV; (+2/+1) at 2.51 eV; (+1/0) at 2.84 eV; (0/−2) at 4.70 eV.", "At a charge of +2, with two unpaired electrons and 79% of the atoms' spin on one Ni, it has 6 O at 2.21 Å. At a charge of +3, with one unpaired electron and 71% of the atoms' spin on one Ni, it has 4 O at 1.77 to 1.94 Å, and one La atom has moved 1.0 Å away from it. At a charge of +1, with one unpaired electron and 87% of the atoms' spin on one Ni, it has 3 O at 1.92 to 1.95 Å. At a charge of +4, it has 6 O at 1.95 Å. At a charge of 0, it has 2 O at 1.77 to 1.89 Å.", "The defect's own relaxation in HSE06 gained 0.06 eV at +4, 0.03 eV at +3, 0.02 eV at +2, 0.03 eV at +1, 0.02 eV at 0, 0.03 eV at −1 and 0.02 eV at −2.", "At a charge of +2 the defect can capture an electron from the conduction-band bottom, which frees 2.68 eV. The atoms then move, by 11.5 amu^½ Å in mass-weighted distance, and give 1.31 eV to phonons, so the emission peaks at 1.37 eV. Of that relaxation, 0.39 eV is the correction for the cell's size, mostly for the ions' polarisation beyond it. The motion and its forces are only those within the cell. By the forces that set off that motion, the phonons' mean energy is 50 meV. That makes the band 0.60 eV wide at half its height in the cold, and 0.70 eV at 300 K. The two states' parabolas cross 0.36 eV up, which is the classical barrier to capture without light. Any error in HSE06's gap passes into these energies. Stiff modes rule the phonons' mean energy, and far softer ones the atoms' motion, so that Huang–Rhys factor can't be trusted. This isn't the light of a transition within Ni's own d or f shells, which wasn't calculated. This hybrid's light, as it's calculated here, wasn't checked against measurement.", "Where Ni has a partly filled d or f shell, its levels are less sure, since its starting structures and spins come from semilocal functionals, and a hybrid too can misplace such a shell. Much of the conduction-band bottom lies on La, whose 4f levels r²SCAN misplaces, so the defect's levels are less sure than usual. That near the valence-band top, and at so high a charge, (+4/+3) may not lie in the gap at all, given the error of the correction for the cell's size.", "In the study in r²SCAN, the last hole at a charge of +4 is bound hardly more deeply, if at all, than one that traps itself in the perfect crystal, which gains 0.55 eV with its self-interaction avoided. So it may belong or pass to the host, and that charge may not be stable. HSE06 often makes so wide a gap too narrow, by a few tenths of an eV or, in the widest, by over 2 eV, so levels may lie further from one edge or both than is given, and one just inside the true gap may be missed."], "on DD-RSH-CAM": ["Our DFT code then relaxed the perfect cell and nine of the defect's structures in DD-RSH-CAM, on the same lattice. The perfect cell's atoms moved by up to 0.01 Å, which gained 0.05 eV, and the defect's structures were given the same moves beforehand. The valence-band top and the gap of 6.23 eV are DD-RSH-CAM's by our DFT code for the crystal's own cell, whose atoms were relaxed likewise, but on a k-mesh and with its symmetry kept. That narrowed the gap by 0.07 eV. DD-RSH-CAM's share of exact exchange falls from 100% at short range to 22% at long range, which is the inverse of the crystal's electronic permittivity, and is half way between at 0.3 Å.", "At each structure's end our DFT code searched for a lower electronic state, with the net spin free. The atoms were held in that search, so it can miss a state that is lower only once they have moved. At a charge of +4 the state that counts is that search's, with opposed moments and no net spin, and lies 2.00 eV below the state with no net spin from which the search began, which is part of its gain on relaxing.", "At a charge of +4 the defect was also relaxed from the structure and spin that it has in HSE06, which gave the state that counts, whose gain on relaxing is from there.", "With r²SCAN, VASP also relaxed the states that are stable or nearly so in a larger supercell, of 120 atoms whose images lie 13.6 Å apart, and corrected them likewise. That changed their energies by −0.33 eV at +4, −0.07 eV at +3, −0.01 eV at +2, 0.00 eV at +1, −0.08 eV at 0, −0.06 eV at −1 and −0.03 eV at −2. DD-RSH-CAM wasn't run in that cell, and its energies at those charges are given the same changes. A still larger cell might move a level by up to as much again, either way. Any other charge takes the change of the nearest one that was repeated.", "As the Fermi level rises through the gap, the defect's charge goes from +4 to +2, then +1, then 0, then −1, then −2. (+4/+2) lies 1.03 eV above the valence-band top and 5.20 eV below the conduction-band bottom. It takes more than one electron at once (negative U), and there the charge +3 lies 0.78 eV higher. (+2/+1) lies 4.30 eV above the valence-band top and 1.93 eV below the conduction-band bottom. (+1/0) lies 4.94 eV above the valence-band top and 1.29 eV below the conduction-band bottom. (0/−1) lies 5.57 eV above the valence-band top and 0.67 eV below the conduction-band bottom. (−1/−2) lies 6.11 eV above the valence-band top and 0.12 eV below the conduction-band bottom.", "Counting from the valence-band top, the study from r²SCAN's energies, in HSE06's gap of 5.3 eV, has (+4/+3) at 0.68 eV; (+3/+2) at 0.83 eV; (+2/+1) at 2.51 eV; (+1/0) at 2.84 eV; (0/−2) at 4.70 eV. That puts (+4/+3) 4.60 eV, (+3/+2) 4.45 eV, (+2/+1) 2.77 eV, (+1/0) 2.45 eV and (0/−2) 0.58 eV below HSE06's conduction-band bottom.", "At a charge of +2, with two unpaired electrons and 87% of the atoms' spin on one Ni, it has 6 O at 2.20 Å. At a charge of +1, with one unpaired electron and 91% of the atoms' spin on one Ni, it has 3 O at 1.96 to 2.00 Å. At a charge of +4, it has 6 O at 2.05 to 2.18 Å. At a charge of 0, it has 2 O at 1.75 to 1.87 Å. At a charge of −1, with one unpaired electron and 51% of the atoms' spin on one Ni and three La, it has 2 O at 1.82 to 1.91 Å.", "The defect's own relaxation in DD-RSH-CAM gained 2.08 eV at +4, 0.07 eV at +3, 0.03 eV at +2, 0.07 eV at +1, 0.05 eV at 0, 0.08 eV at −1 and 0.03 eV at −2.", "At a charge of +1 the defect can capture a hole from the valence-band top, which frees 4.30 eV. The atoms then move, by 11.1 amu^½ Å in mass-weighted distance, and give 1.83 eV to phonons, so the emission peaks at 2.47 eV. Of that relaxation, 0.36 eV is the correction for the cell's size, mostly for the ions' polarisation beyond it. The motion and its forces are only those within the cell. By the forces that set off that motion, the phonons' mean energy is 41 meV. That makes the band 0.65 eV wide at half its height in the cold, and 0.79 eV at 300 K. The two states' parabolas cross 0.84 eV up, which is the classical barrier to capture without light. Any error in DD-RSH-CAM's gap passes into these energies. Stiff modes rule the phonons' mean energy, and far softer ones the atoms' motion, so that Huang–Rhys factor can't be trusted. This isn't the light of a transition within Ni's own d or f shells, which wasn't calculated. This hybrid's light, as it's calculated here, wasn't checked against measurement.", "Where Ni has a partly filled d or f shell, its levels are less sure, since its starting structures and spins come from semilocal functionals, and a hybrid too can misplace such a shell. Much of the conduction-band bottom lies on La, whose 4f levels r²SCAN misplaces, so the defect's levels are less sure than usual. That near the conduction-band bottom, and at so high a charge, (−1/−2) may not lie in the gap at all, given the error of the correction for the cell's size.", "In our tests on oxides of Zn, Cd or main-group metals, DD-RSH-CAM's gap was usually wider than the measured one, in nine of them by 0.7 eV on average. So this gap may be too wide, and levels may lie nearer one edge or both than is given.", "The search can miss holes that are trapped on separate anions, and the hybrid was given a further start for them only where its notes say so, on one choice of atoms. So a state with several holes may lie lower than any here, by some tenths of an eV or more, which would move or add levels on the valence band's side.", "No charge more positive than +4 was calculated, though it may reach one, so a level may be missing, and the formation energy too high."]}, "run_times": ["HSE06 single point, with a search for lower states, in our DFT code, 2 runs (60 to 61 atoms): 398 to 1,848 s each on 8 vCPUs (AMD EPYC, Intel Xeon).", "HSE06 relaxation, with a search for lower states, in our DFT code, 11 runs (60 to 61 atoms): 244 to 2,252 s each on 8 vCPUs (AMD EPYC, Intel Xeon).", "HSE06 band edges of the host in our DFT code (5 atoms): 12 s on 16 vCPUs (AMD EPYC).", "HSE06 relaxation of the host's own cell in our DFT code (5 atoms): 23 s on 8 vCPUs (AMD EPYC).", "HSE06 band edges of the host in our DFT code (5 atoms): 26 s on 8 vCPUs (AMD EPYC).", "DD-RSH-CAM single point, with a search for lower states, in our DFT code, 2 runs (60 to 61 atoms): 880 to 1,995 s each on 8 vCPUs (Intel Xeon).", "DD-RSH-CAM relaxation, with a search for lower states, in our DFT code, 11 runs (60 to 61 atoms): 547 to 34,507 s each on 8 vCPUs (AMD EPYC, Intel Xeon).", "DD-RSH-CAM band edges of the host in our DFT code (5 atoms): 14 s on 16 vCPUs (AMD EPYC).", "DD-RSH-CAM relaxation of the host's own cell in our DFT code (5 atoms): 40 s on 8 vCPUs (Intel Xeon).", "DD-RSH-CAM band edges of the host in our DFT code (5 atoms): 98 s on 8 vCPUs (Intel Xeon).", "HSE06 single point of a reference in our DFT code (1 atoms): 104 s on 8 vCPUs (AMD EPYC).", "r²SCAN single point, with a search for lower states, in our DFT code, 7 runs (60 to 61 atoms): 143 to 179 s each on 8 vCPUs (Intel Xeon).", "r²SCAN single point of a reference in our DFT code (1 atoms): 5 s on 8 vCPUs (AMD EPYC).", "G₀W₀ of the host in our DFT code (5 atoms): 14 s on 16 vCPUs (AMD EPYC).", "G₀W₀ of a doped supercell in our DFT code, 3 runs (61 atoms): 105 to 342 s each on 16 vCPUs (AMD EPYC)."]}